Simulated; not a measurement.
{"formula": "Rh2IrAl8", "space_group": "Cm", "property": "Mössbauer parameters", "of": {"nucleus": "193Ir"}, "method": {"name": "r²SCAN", "program": "dft", "known_error": "These runs use's own PAW data, which differ from the ground state's."}, "notes": ["Spin–orbit coupling is left out, which can move the gradients at and beside Ir. In our tests it moved some heavy elements' by next to nothing, and Bi's in Bi₂Se₃ by over half.", "Where the asymmetry is near 1, the signs and Vzz's axis say little.", "The line was fitted to shifts from −2.26 to +0.26 mm/s, so one outside that range may be further off."], "values": {"sites": {"Ir": {"isomer_shift_mm_per_s": 0.38, "quadrupole_splitting_mm_per_s": -2.8, "Vzz_1e21_V_per_m2": -15.9, "asymmetry": 0.95, "Vzz_axis": "at 32° to its shortest bond (to Al)"}}}, "structure": {"cell": {"a": 16.806, "b": 4.193, "c": 5.028, "beta": 106.49}, "sites": [["Rh", "2a", 0, 0, 0], ["Rh", "2a", 0.3101, 0, 0.2124], ["Ir", "2a", 0.6207, 0, 0.4374], ["Al", "2a", 0.0474, 0, 0.5498], ["Al", "2a", 0.1589, 0, 0.1864], ["Al", "2a", 0.2205, 0, 0.7289], ["Al", "2a", 0.3954, 0, 0.7049], ["Al", "2a", 0.4613, 0, 0.2489], ["Al", "2a", 0.5714, 0, 0.8876], ["Al", "2a", 0.7716, 0, 0.4224], ["Al", "2a", 0.8491, 0, 0.0096]], "relaxed_in": "r²SCAN", "starting_structure": "a calculated one from the Alexandria database"}, "ground_state": {"method": "r²SCAN", "program": "dft", "energy_above_hull_meV_per_atom": 115, "magnetic_order": "none"}, "notes_on_the_results": {"notes": ["The parameters are for atoms at rest. Velocities are for the γ ray of 73 keV. The splitting has the sign of eQVzz, for the ground level's tabulated quadrupole moment Q of +751 mb (Stone, IAEA, INDC(NDS)-0833, 2021).", "By Löwdin's projections in the DFT code, Ir's d orbitals hold 8.22 electrons, and dxy + dx²−y² − (dxz + dyz)/2 − dz² is +0.02, with z along the axis of Vzz. These counts move charge from anions to cations, so they compare only between sites with like neighbours, and to about 0.03 electron. A positive imbalance makes Vzz more positive, but uneven p orbitals, which aren't counted, often outweigh it.", "The isomer shift is against Ir metal, from the density at the nucleus by a straight line that is fitted to the measured shifts of 7 sites. So few sites make the known error itself unsure, and five of them are complex ions, which we calculated in salts of our own choice."]}, "run_times": {"this_property": ["r²SCAN single point with electric field gradients (11 atoms, 1,125 k-points): 2.0 min on 4 vCPUs (Intel Xeon).", "r²SCAN single point with electric field gradients on a coarser k-mesh as a check (11 atoms, 576 k-points): 50 s on 4 vCPUs (Intel Xeon).", "r²SCAN single point (11 atoms, 576 k-points): 9 s on 16 vCPUs (AMD EPYC).", "Together these used 14 vCPU-minutes."]}}